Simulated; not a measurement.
{"formula": "HoInSnCl6", "space_group": "P312", "property": "refractive index and optical absorption", "method": {"name": "r²SCAN+rVV10 by independent particles, moved to HSE06's gap, without excitons, local fields, phonons or spin–orbit coupling", "program": "our DFT code", "known_error": "We have no test with 4f electrons held in the core, and in our tests on 54 other crystals with direct gaps over 1.2 eV, it missed the refractive index measured below the gap by 3% on average."}, "notes": ["The 4f electrons of Ho are held in the core, so every transition from or to them is missing, and the real crystal can absorb light below these onsets.", "The onsets rest on HSE06's gap, which is too narrow in such halides, and leave out excitons, which lower a real edge and so take back part of that error. In our tests on five, that gap lay from 1.5 eV under the measured edge of absorption to 0.3 above it.", "The remaining notes are on the crystal's structure and ground state.", "Ho is calculated as trivalent, with its 4f electrons held in the core, so their moment and levels are left out. Its PAW file is pslibrary's, regenerated with an added f projector that was set by agreement with VASP.", "The gap in r²SCAN+rVV10 is usually too narrow, but the 4f levels that are left out, above all Pr's and Tb's, can really lie inside a wide gap, and make the real one narrower still.", "With spin–orbit coupling a gap in r²SCAN+rVV10 is usually too narrow, so it needn't be nearer the real one than the gap without.", "The ground state's values with spin–orbit coupling are our DFT code's without it, plus the changes that VASP finds in r²SCAN, since our DFT code can't add it with our PAW files that hold 4f electrons in the core."], "caution": "Some of these results are doubtful; see the notes after them.", "values": {"refractive_index_at_long_wavelengths": 1.95, "electronic_permittivity": 3.79, "refractive_index_at_589_nm": 2.02, "refractive_index_at_589_nm_by_polarisation": {"across c": 2.04, "along c": 1.98}, "birefringence_at_long_wavelengths": 0.051, "birefringence_at_589_nm": 0.056, "abbe_number": 17, "onset_of_direct_absorption_at_1_per_μm_eV": 4.1, "onset_above_band_gap_eV": 0.05, "onset_of_direct_absorption_at_10_per_μm_eV": 4.51, "direct_absorption_at_589_nm_per_μm": 0, "efficiency_of_an_ideal_solar_cell_0.5_μm_thick_by_direct_absorption_percent": 0.0}, "structure": {"cell": {"a": 7.175, "c": 6.362}, "sites": [["Ho", "1a", 0, 0, 0], ["In", "1d", "1/3", "2/3", 0.5], ["Sn", "1e", "2/3", "1/3", 0], ["Cl", "6l", 0.3118, 0.0253, 0.2367]], "relaxed_in": "r²SCAN+rVV10", "starting_structure": "a calculated one from the Alexandria database"}, "ground_state": {"method": "r²SCAN+rVV10", "program": "our DFT code", "energy_above_hull_meV_per_atom": 59, "magnetic_order_without_4f_moments": "none"}, "notes_on_the_results": {"notes": ["Every transition is moved up by 0.55 eV, which makes the least direct gap 4.08 eV, as in HSE06. The band gap in HSE06 is 4.04 eV, and without phonons nothing is absorbed between the two.", "The transition across r²SCAN+rVV10's least direct gap, at Γ, is allowed: its Kane energy 2|p|²/m is 1.26 eV, as a mean over polarisations (0.00 across c and 3.8 along c).", "Some polarisation reaches 1 per μm at 4.08 eV, and at 4.37 eV all of them do, a spread of 0.29 eV. By axis, it is first reached at 4.37 eV across c and 4.08 eV along c.", "Up to 11 eV, the mean ε₂, smoothed by 0.1 eV, has peaks of 8.5 at 5.0 eV and 5.9 at 6.8 eV.", "Spin–orbit coupling, which is left out, narrows the least direct gap by an estimated 0.06 eV, and may move the onsets by as much.", "The remaining notes are on the crystal's structure and ground state.", "The ground state's band edges weren't searched for again with spin–orbit coupling, so its gap with that may be too wide."]}, "run_times": {"this_property": ["Our DFT code, HSE06 single point with band energies (9 atoms, 3×3×3 k-mesh, bands at 5 k-points): 48 s on 16 vCPUs (Intel Xeon).", "Our DFT code, r²SCAN+rVV10 single point with independent-particle optics (9 atoms, 80 k-points, 95 bands, k·p interpolation between the k-points): 46 s on 4 vCPUs (Intel Xeon).", "Our DFT code, r²SCAN+rVV10 single point with independent-particle optics (9 atoms, 80 k-points, 1 k-point for the optics, 29 empty bands): 30 s on 4 vCPUs (Intel Xeon).", "Together these used 18 vCPU-minutes."]}}